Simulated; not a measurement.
{"formula": "Hf2Se3S", "space_group": "P-3m1", "property": "band gap", "method": {"name": "HSE06, without phonons or spin–orbit coupling, but for the values that name the coupling", "program": "dft", "known_error": "In our tests on 150 semiconductors to which it gave 1 to 4 eV, HSE06 missed the measured gap by 0.3 eV on average, and was up to about 1 eV too narrow in ionic ones."}, "notes": ["The change that spin–orbit coupling makes to the gap is from HSE06 made self-consistent with it.", "In our tests on 16 gaps under 4 eV, HSE06 with the coupling was 0.2 eV narrower than measured on average, and it can be 1 eV narrower in an ionic crystal."], "values": {"band_gap_eV": 1.23, "gap_type": "indirect", "valence_top_at": "Γ", "conduction_bottom_at": "A", "least_direct_gap_eV": 1.36, "least_direct_gap_at": "A", "band_gap_with_spin_orbit_eV": 1.05, "least_direct_gap_with_spin_orbit_eV": 1.18}, "measured": ["Measured on Hf2Se3S (alloy, P-3m1): band gap 1.35 eV (300 K, optical absorption edge)."], "structure": {"cell": {"a": 7.438, "c": 6.157}, "sites": [["Hf", "1a", 0, 0, 0], ["Hf", "3e", 0.5, 0, 0], ["Se", "6i", 0.1664, 0.8336, 0.2564], ["S", "2d", "1/3", "2/3", 0.7757]], "relaxed_in": "r²SCAN+rVV10", "starting_structure": "a calculated one from the Alexandria database"}, "ground_state": {"method": "r²SCAN+rVV10", "program": "dft", "energy_above_hull_meV_per_atom": 3, "band_gap_eV": 0.84, "band_gap_with_spin_orbit_eV": 0.68, "magnetic_order": "none"}, "run_times": {"this_property": ["HSE06 single point with band energies (12 atoms, 80 k-points, bands at 1 k-point): 58 s on 16 vCPUs (AMD EPYC).", "HSE06 single point (12 atoms, 18 k-points): 11 s on 16 vCPUs (AMD EPYC).", "HSE06+SOC single point (12 atoms, 18 k-points): 1.8 min on 16 vCPUs (AMD EPYC).", "Together these used 47 vCPU-minutes."]}}